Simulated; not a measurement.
{"title": "N in place of Ge, by its depth in Ge(001)-2×1, strained by −3.0% in its plane", "sort": "surface segregation", "process": "epitaxy on Ge from the vapour, or its doping, pretreatment or contamination", "equation": "N (deep) + Ge (shallow) → N (shallow) + Ge (deep)", "surface": "Ge(001)-2×1, strained by −3.0% in its plane: rows of dimers, four to a cell. It is clean.", "series": [{"series": "surface segregation, as the dopant changes (crystal: Ge; face: (001)-2×1; cover: none; strain: strained by −3.0% in its plane; in a cell of four dimers)", "what_changes": "the dopant", "here": "N"}, {"series": "surface segregation, as the strain changes (dopant: N; crystal: Ge; face: (001)-2×1; cover: none; in a cell of four dimers)", "what_changes": "the strain", "here": "strained by −3.0% in its plane"}, {"series": "surface segregation, as the crystal changes (dopant: N; face: (001)-2×1; cover: none; strain: strained by −3.0% in its plane)", "what_changes": "the crystal", "here": "Ge, in a cell of four dimers"}], "method": {"slab": "The slab has 14 atomic layers, and was built, before its strain, at the bulk's r²SCAN+rVV10 lattice constants. Its lowest two layers are held, as is the underside's ending of H. The top's reconstruction and cover were chosen, and weren't tested against others. The dopant was relaxed from the lattice's sites, and from those with four neighbours in the lattice also with one bond stretched. No other form, such as an interstitial, was searched for. For this record DFT relaxed all but the 32 held atoms of the slab's 128 (Ge₁₁₁NH₁₆), in a periodic cell of 10.97 by 10.97 Å at 90° (1.20 nm²) that is 32.5 Å high.", "dft": "Plane-wave PAW DFT in our DFT code, with a cutoff of 510 eV (around which the plane waves fade out), a 2×2 mesh of k-points shifted from Γ by 0.5 and 0.5 of a step, Gaussian smearing of 0.02 eV and a dipole correction. Structures were converged on r²SCAN+rVV10's own forces, to 0.03 eV/Å unless a doubt says otherwise, by our optimiser, in which a learned potential only chooses the next point. Each energy is then a single point with a search for lower electronic states, magnetic ones included. The values in HSE06-D3(BJ), rev-vdW-DF2 and RPBE are such single points on r²SCAN+rVV10's structures, and not those methods' own minima or saddles. RPBE has no dispersion term, so can put a state that dispersion binds, as it does a large adsorbed molecule, far too high. The values on a finer k-mesh are single points on the same structures.", "search": "Each slab was relaxed by DFT from the built lattice, with no search for rebuilt forms, so a lower form may exist.", "warnings": "The optimiser's points go through the program's interface for dynamics, which can warn of a trajectory's energy whenever the search jumps to an unrelated structure. A real change of electronic state at a given structure shows against its single point, and is then listed as a doubt."}, "known_errors": ["This sort of step missed our check against measurements. Against 6 measured segregation enthalpies on Si(001) and Ge(001), r²SCAN+rVV10 was off by 0.29 eV on average (53% of their mean size), and too low in 4. On the same structures the error was 0.30 eV (53%) in HSE06-D3(BJ), 0.26 eV (47%) in rev-vdW-DF2, 0.28 eV (51%) in RPBE. Of 9 differences over 0.3 eV between those cases, r²SCAN+rVV10 had the right sign in 8, and was off by 0.39 eV (72%) on average. The references are all one laboratory's, from growth that may not have reached equilibrium, and no compound was checked.", "On our structures, mostly of non-metals, VASP's single points repeated 133 of r²SCAN+rVV10's barriers to 0.008 eV on average (1% of their mean size), and 159 reaction energies to 0.012 eV (1%). A finer k-mesh moved such values by under 0.01 eV on average (under 1%), and by 0.17 eV at most.", "Segregation energies can depend more on the k-mesh than that average, where the dopant gives a carrier. A dopant can also give its carrier to the surface's own states, and its energy then needn't have levelled off by the deep reference's layer.", "Energies are electronic ones, extrapolated to no smearing, with no zero-point, thermal or entropy terms and no spin–orbit coupling. They hold for this slab and coverage, and the slab's size wasn't varied for this case."], "doubts": ["Some of these results are doubtful; see the notes after them."], "values": [{"quantity": "segregation energy to the top atomic layer", "definition": "The neutral slab's energy with the N atom there, less that with it in the ninth atomic layer, so it's negative where the shallower site is favoured. There is one N atom to 120 Å² of the face, so neither state is the dilute bulk's. A state whose carrier was spread out was also relaxed from the structure and moments of one in which it's trapped.", "eV": {"r²SCAN+rVV10": -1.99, "HSE06-D3(BJ)": -1.96, "rev-vdW-DF2": -1.79, "RPBE": -1.86, "r²SCAN+rVV10 on a finer k-mesh": -1.85}, "agreement": "The slab's 3 methods with dispersion agree on the sign, and span 0.20 eV, or 10% of r²SCAN+rVV10's value. RPBE, without dispersion, has the same sign as r²SCAN+rVV10."}, {"quantity": "segregation energy to the second atomic layer", "definition": "As for the value before, at this site.", "eV": {"r²SCAN+rVV10": -1.21, "HSE06-D3(BJ)": -1.06, "rev-vdW-DF2": -1.28, "RPBE": -1.29, "r²SCAN+rVV10 on a finer k-mesh": -1.06}, "agreement": "The slab's 3 methods with dispersion agree on the sign, and span 0.22 eV, or 18% of r²SCAN+rVV10's value. RPBE, without dispersion, has the same sign as r²SCAN+rVV10."}, {"quantity": "segregation energy to the third atomic layer (between the dimer rows)", "definition": "As for the value before, at this site.", "eV": {"r²SCAN+rVV10": 0.06, "HSE06-D3(BJ)": -0.02, "rev-vdW-DF2": 0.03, "RPBE": 0.01, "r²SCAN+rVV10 on a finer k-mesh": 0.1}, "agreement": "The slab's 3 methods with dispersion lie on both sides of zero, and span 0.08 eV."}, {"quantity": "segregation energy to the third atomic layer (under a dimer row)", "definition": "As for the value before, at this site.", "eV": {"r²SCAN+rVV10": -1.25, "HSE06-D3(BJ)": -1.34, "rev-vdW-DF2": -1.02, "RPBE": -1.03, "r²SCAN+rVV10 on a finer k-mesh": -1.19}, "agreement": "The slab's 3 methods with dispersion agree on the sign, and span 0.32 eV, or 26% of r²SCAN+rVV10's value. RPBE, without dispersion, has the same sign as r²SCAN+rVV10."}, {"quantity": "segregation energy to the fourth atomic layer (between the dimer rows)", "definition": "As for the value before, at this site.", "eV": {"r²SCAN+rVV10": 0.06, "HSE06-D3(BJ)": 0.07, "rev-vdW-DF2": 0.0, "RPBE": 0.0, "r²SCAN+rVV10 on a finer k-mesh": 0.11}, "agreement": "The slab's 3 methods with dispersion span 0.07 eV."}, {"quantity": "segregation energy to the fourth atomic layer (under a dimer row)", "definition": "As for the value before, at this site.", "eV": {"r²SCAN+rVV10": -0.9, "HSE06-D3(BJ)": -0.96, "rev-vdW-DF2": -0.75, "RPBE": -0.71, "r²SCAN+rVV10 on a finer k-mesh": -0.8}, "agreement": "The slab's 3 methods with dispersion agree on the sign, and span 0.21 eV, or 23% of r²SCAN+rVV10's value. RPBE, without dispersion, has the same sign as r²SCAN+rVV10."}, {"quantity": "segregation energy to the sixth atomic layer", "definition": "As for the value before, at this site.", "eV": {"r²SCAN+rVV10": -0.13, "HSE06-D3(BJ)": -0.13, "rev-vdW-DF2": -0.12, "RPBE": -0.11, "r²SCAN+rVV10 on a finer k-mesh": -0.11}, "agreement": "The slab's 3 methods with dispersion agree on the sign, and span 0.01 eV, or 8% of r²SCAN+rVV10's value. RPBE, without dispersion, has the same sign as r²SCAN+rVV10."}], "notes": ["HSE06-D3(BJ)'s values are less sure, since the program warned of the state “N in the second atomic layer” (dispersion reference change).", "In HSE06-D3(BJ) the total moment of 5 of the states doesn't fit the number of electrons, since levels are partly filled over the k-points. A state with a gap may lie lower in that method.", "In HSE06-D3(BJ) the atoms' moments differ much from r²SCAN+rVV10's in the state “N in the ninth atomic layer”.", "rev-vdW-DF2's values are less sure, since the program warned of the state “N in the third atomic layer (between the dimer rows)” (changed spin)."], "states": {"about": "All of these are r²SCAN+rVV10's, unless a key names another method. An atom's number is its place in the cell, and a bonded neighbour is any atom within about 1.3 times the sum of the covalent radii, which at a saddle can be a mere contact. Bader's charges are left out where their basins were doubtful, and on a slab with covalent bonds between like atoms, where their signs can mislead. Löwdin's are on another scale, and are too positive by the electrons that their orbitals miss, as their mean shows. Atoms' moments are Hirshfeld's. A slab's gap and edges are those of the whole thin slab at its k-points, surface states and underside included, so they aren't the material's own. Those points omit Γ, so they can overstate even the slab's gap, and serve only to compare states. The dipole is the whole cell's, and is positive where its positive end is on top.", "each": [{"state": "N in the top atomic layer", "formula": "Ge₁₁₁NH₁₆", "forms_relaxed_by_dft": 3, "bonded_neighbours_Å": {"N6": "Ge13 1.90, Ge12 1.90, Ge8 1.92"}, "loewdin_charges_e": {"N6": -0.77, "mean of all atoms": 0.03}, "gap_eV": {"r²SCAN+rVV10": 0.0, "HSE06-D3(BJ)": 0.0}, "dipole_e_Å": -0.33, "positions_Å": "N6 5.91 5.91 25.06; Ge8 7.12 7.12 25.95; Ge12 6.80 4.38 24.37; Ge13 4.38 6.80 24.37"}, {"state": "N in the second atomic layer", "formula": "Ge₁₁₁NH₁₆", "forms_relaxed_by_dft": 7, "bonded_neighbours_Å": {"N12": "Ge22 1.95, Ge20 1.97, Ge4 2.09, Ge6 2.13"}, "loewdin_charges_e": {"N12": -0.69, "mean of all atoms": 0.03}, "gap_eV": {"r²SCAN+rVV10": 0.0, "HSE06-D3(BJ)": 0.0}, "dipole_e_Å": -0.29, "positions_Å": "Ge4 7.92 3.41 25.55; Ge6 6.05 5.49 25.46; N12 6.89 4.26 23.94; Ge20 5.64 3.01 23.06; Ge22 8.23 5.25 22.92"}, {"state": "N in the third atomic layer (between the dimer rows)", "formula": "Ge₁₁₁NH₁₆", "forms_relaxed_by_dft": 3, "bonded_neighbours_Å": {"N20": "Ge26 2.06, Ge27 2.06, Ge9 2.08, Ge12 2.14"}, "loewdin_charges_e": {"N20": -0.64, "mean of all atoms": 0.03}, "moments_muB": {"cell": 1.0, "Ge8": 0.44}, "gap_eV": {"r²SCAN+rVV10": 0.25, "HSE06-D3(BJ)": 0.53}, "band_edges_from_the_vacuum_eV": {"r²SCAN+rVV10": {"highest_filled": -4.74, "lowest_empty": -4.49}, "HSE06-D3(BJ)": {"highest_filled": -4.78, "lowest_empty": -4.25}}, "dipole_e_Å": -0.19, "positions_Å": "Ge9 4.38 1.44 23.99; Ge12 6.65 4.05 24.02; N20 5.50 2.74 22.79; Ge26 6.73 1.52 21.68; Ge27 4.26 3.95 21.68"}, {"state": "N in the third atomic layer (under a dimer row)", "formula": "Ge₁₁₁NH₁₆", "forms_relaxed_by_dft": 4, "bonded_neighbours_Å": {"N22": "Ge30 1.99, Ge28 2.00, Ge12 2.07, Ge14 2.12"}, "loewdin_charges_e": {"N22": -0.68, "mean of all atoms": 0.03}, "moments_muB": {"cell": 1.0, "Ge8": 0.46}, "gap_eV": {"r²SCAN+rVV10": 0.27, "HSE06-D3(BJ)": 0.55}, "band_edges_from_the_vacuum_eV": {"r²SCAN+rVV10": {"highest_filled": -4.76, "lowest_empty": -4.49}, "HSE06-D3(BJ)": {"highest_filled": -4.83, "lowest_empty": -4.28}}, "dipole_e_Å": -0.21, "positions_Å": "Ge12 7.12 4.42 23.90; Ge14 9.37 6.61 23.94; N22 8.23 5.51 22.54; Ge28 9.42 4.32 21.46; Ge30 7.03 6.70 21.47"}, {"state": "N in the fourth atomic layer (between the dimer rows)", "formula": "Ge₁₁₁NH₁₆", "forms_relaxed_by_dft": 4, "bonded_neighbours_Å": {"N27": "Ge38 2.07, Ge35 2.08, Ge21 2.14, Ge20 2.14"}, "loewdin_charges_e": {"N27": -0.66, "mean of all atoms": 0.03}, "gap_eV": {"r²SCAN+rVV10": 0.0, "HSE06-D3(BJ)": 0.0}, "dipole_e_Å": -0.17, "positions_Å": "Ge20 5.32 2.95 22.74; Ge21 2.96 5.32 22.74; N27 4.13 4.13 21.41; Ge35 2.97 2.97 20.13; Ge38 5.29 5.29 20.13"}, {"state": "N in the fourth atomic layer (under a dimer row)", "formula": "Ge₁₁₁NH₁₆", "forms_relaxed_by_dft": 4, "bonded_neighbours_Å": {"N30": "Ge38 2.04, Ge40 2.06, Ge22 2.07, Ge24 2.07"}, "loewdin_charges_e": {"N30": -0.66, "mean of all atoms": 0.03}, "gap_eV": {"r²SCAN+rVV10": 0.0, "HSE06-D3(BJ)": 0.0}, "dipole_e_Å": -0.19, "positions_Å": "Ge22 8.05 5.71 22.49; Ge24 5.71 8.05 22.49; N30 6.85 6.85 21.25; Ge38 5.65 5.65 20.12; Ge40 8.08 8.08 20.14"}, {"state": "N in the sixth atomic layer", "formula": "Ge₁₁₁NH₁₆", "forms_relaxed_by_dft": 4, "bonded_neighbours_Å": {"N44": "Ge52 2.06, Ge54 2.08, Ge38 2.10, Ge36 2.11"}, "loewdin_charges_e": {"N44": -0.66, "mean of all atoms": 0.03}, "gap_eV": {"r²SCAN+rVV10": 0.0, "HSE06-D3(BJ)": 0.0}, "dipole_e_Å": -0.22, "positions_Å": "Ge36 7.99 2.87 19.76; Ge38 5.66 5.29 19.74; N44 6.84 4.09 18.47; Ge52 5.68 2.92 17.23; Ge54 8.04 5.30 17.28"}, {"state": "N in the ninth atomic layer", "formula": "Ge₁₁₁NH₁₆", "forms_relaxed_by_dft": 4, "bonded_neighbours_Å": {"N70": "Ge59 2.08, Ge62 2.09, Ge77 2.10, Ge76 2.10"}, "loewdin_charges_e": {"N70": -0.66, "mean of all atoms": 0.03}, "gap_eV": {"r²SCAN+rVV10": 0.0, "HSE06-D3(BJ)": 0.1}, "dipole_e_Å": -0.21, "positions_Å": "Ge59 4.30 4.31 15.43; Ge62 6.67 6.67 15.46; N70 5.49 5.49 14.19; Ge76 6.69 4.29 12.95; Ge77 4.29 6.69 12.95"}]}, "notes_on_the_results": {"doubts": ["In the deep reference the dopant's carrier is spread out, while with the dopant in some shallower sites it's trapped on one other atom. Those values include that trapping, which a hybrid tends to favour.", "The slab is bonded otherwise in the state “N in the second atomic layer” than in “N in the ninth atomic layer” (Ge5–Ge22 formed), so the energy between them includes that rebuilding.", "The slab is bonded otherwise in the state “N in the third atomic layer (under a dimer row)” than in “N in the ninth atomic layer” (Ge4–Ge19 formed), so the energy between them includes that rebuilding."]}, "run_times": ["r²SCAN+rVV10 relaxation in our DFT code, with the learned potential PET-MAD choosing the steps, 33 runs (128 atoms): 359 to 3,421 s each on 32 vCPUs (AMD EPYC, Intel Xeon).", "r²SCAN+rVV10 single point in our DFT code, with a search for lower electronic states, 33 runs (128 atoms): 193 to 1,482 s each on 32 vCPUs (AMD EPYC, Intel Xeon).", "rev-vdW-DF2 single point in our DFT code, with a search for lower electronic states, 8 runs (128 atoms): 141 to 284 s each on 32 vCPUs (AMD EPYC, Intel Xeon).", "RPBE single point in our DFT code, with a search for lower electronic states, 8 runs (128 atoms): 152 to 558 s each on 32 vCPUs (AMD EPYC, Intel Xeon).", "HSE06-D3(BJ) single point in our DFT code, with a search for lower electronic states, 8 runs (128 atoms): 35 to 51 s each on one H100.", "r²SCAN+rVV10 single point in our DFT code, with a search for lower electronic states, 8 runs (128 atoms): 386 to 908 s each on 60 vCPUs (AMD EPYC, Intel Xeon)."]}